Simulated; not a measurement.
{"formula": "Ba3Pd4Ag2", "space_group": "C2/m", "property": "electric field gradients and quadrupole couplings", "method": {"name": "r²SCAN", "program": "our DFT code", "known_error": "In our tests on 74 crystals, 83 quadrupole couplings of various elements lay typically 10% from the measured ones, and within 25% four times in five, though small ones can be far off."}, "notes": ["The gradients are for atoms at rest. Vzz is the tensor's principal value of largest size. A coupling is the size of eQVzz/h, for the isotope's tabulated quadrupole moment Q (Stone, IAEA, INDC(NDS)-0833, 2021). A site's number counts its element's sites in the structure's order."], "caution": "Some of these results are doubtful; see the notes after them.", "structure": {"cell": {"a": 11.068, "b": 4.727, "c": 9.028, "beta": 99.43}, "sites": [["Ba", "2a", 0, 0, 0], ["Ba", "4i", 0.3764, 0, 0.6215], ["Pd", "4i", 0.0848, 0, 0.6345], ["Pd", "4i", 0.251, 0, 0.9137], ["Ag", "4i", 0.3214, 0, 0.2225]], "relaxed_in": "r²SCAN", "starting_structure": "a calculated one from the Alexandria database"}, "values": {"sites": {"Ba1": {"Vzz_1e21_V_per_m2": -12.0, "asymmetry": 0.24, "Vzz_axis": "towards a neighbouring Pd", "isotope": "137Ba", "quadrupole_coupling_size_MHz": 68.3, "highest_NQR_line_MHz": 34.5}, "Ba2": {"Vzz_1e21_V_per_m2": 8.83, "asymmetry": 0.72, "Vzz_axis": "at 65° to its shortest bond (to Pd)", "isotope": "137Ba", "quadrupole_coupling_size_MHz": 50.4, "highest_NQR_line_MHz": 27.3}, "Pd1": {"Vzz_1e21_V_per_m2": 11.1, "asymmetry": 0.92, "isotope": "105Pd", "quadrupole_coupling_size_MHz": 176, "highest_NQR_line_MHz": 47.3}, "Pd2": {"Vzz_1e21_V_per_m2": 13.5, "asymmetry": 0.06, "isotope": "105Pd", "quadrupole_coupling_size_MHz": 215, "highest_NQR_line_MHz": 64.6}, "Ag": {"Vzz_1e21_V_per_m2": 12.5, "asymmetry": 0.69}}}, "ground_state": {"method": "r²SCAN", "program": "our DFT code", "energy_above_hull_meV_per_atom": 52, "magnetic_order": "none"}, "notes_on_the_results": {"notes": ["The gradient at Pd1 and Pd2 is what is left of large parts that cancel. In our repeats of gradients over 0.3 × 10²¹ V/m² that passed our other checks, our DFT code's and VASP's sizes differed by over a quarter at 3 of 36 sites of Pd and 12 of 55 of Pt.", "At Pd1, Pd2 and Ag, a coarser mesh of k-points may change the gradient by up to a quarter, or by 0.04 × 10²¹ V/m² where it is small.", "Where the asymmetry is near 1, Vzz's sign and axis say little."]}, "run_times": {"this_property": ["Our DFT code, r²SCAN single point with electric field gradients, 2 runs (9 atoms): 33 s (972 k-points) and 57 s (1,920 k-points) on 16 vCPUs (Intel Xeon)."]}}